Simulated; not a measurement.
{"formula": "Ni3Ir", "space_group": "I4/mmm", "property": "relaxed structure and formation energy", "method": {"name": "r²SCAN", "program": "dft", "known_error": "On magnetic metals in our tests, it missed measured formation enthalpies by 0.08 eV per atom and volumes by 2% on average. Its competing phases and elements may have used one too. Put on one zero, their energies agreed within 0.13 meV per atom in nine of ten, but about one magnetic run in fifty ended in another state."}, "notes": ["A learned potential took the relaxation's first steps, and DFT finished it. No distortion of lower symmetry was looked for, except any that an order of spins or orbitals brings, so the crystal may be unstable against one.", "The values with spin–orbit coupling rest on a further run, with no atom moved and the spins started along c. All the others leave it out.", "The hull is built from a list of measured and predicted phases of these elements, in the same method. Most of those were relaxed by a learned potential and then loosely by DFT, which in a few left the potential's cell as it was.", "In our tests the cohesive energies of 22 transition metals missed by 0.4 eV per atom on average, and a compound carries its elements' errors in proportion.", "The states at the Fermi level are averaged over about 0.1 eV.", "A label such as Ni1 counts that element's sites, in the structure's order.", "The formation energy is relative to ferromagnetic fcc Ni and fcc Ir.", "The magnetic orders were compared without spin–orbit coupling, which is strong on Ir, and can change which is lowest.", "r²SCAN can give a metal moments that are too large, or that the real one lacks, and can choose the wrong order."], "values": {"formation_energy_eV_per_atom": 0.014, "energy_above_hull_meV_per_atom": 24, "cohesive_energy_eV_per_atom": 5.26, "band_gap_eV": 0.0, "states_at_fermi_level_per_eV_per_atom": 1.12, "unenhanced_sommerfeld_coefficient_mJ_per_K2_per_mol_of_atoms": 2.64, "density_g_per_cm3": 13.19, "volume_Å3_per_atom": 11.6, "magnetic_order": "ferromagnetic", "kind_of_order_is_decided_in_this_method": true, "net_moment_μB_per_formula_unit": 3.05, "formation_energy_with_spin_orbit_eV_per_atom": 0.005, "band_gap_with_spin_orbit_eV": 0.0, "states_at_fermi_level_with_spin_orbit_per_eV_per_atom": 1.16, "dimensions_of_bonding": 3, "is_polar": false, "nearest_neighbours_Å": {"Ni–Ir": 2.53, "Ni–Ni": 2.53}, "neighbours": {"Ni1": "4 Ir at 2.53 Å and 8 Ni at 2.55 Å [cuboctahedron]", "Ni2": "8 Ni (4 at 2.53 and 4 at 2.55 Å) and 4 Ir at 2.55 Å [cuboctahedron]", "Ir": "12 Ni (4 at 2.53 and 8 at 2.55 Å) [cuboctahedron]"}, "shortest_distances_of_other_pairs_Å": {"Ir–Ir": 3.58}, "lowest_mixture_of_other_formulas": [{"formula": "NiIr", "space_group": "I4_1/amd", "share_of_atoms": 0.5, "formation_energy_eV_per_atom": -0.021, "structure_is_from": "Alexandria"}, {"formula": "Ni", "share_of_atoms": 0.5}], "energy_above_that_mixture_meV_per_atom": 24}, "structure": {"cell": {"a": 3.579, "c": 7.241}, "sites": [["Ni", "2a", 0, 0, 0], ["Ni", "4d", 0, 0.5, 0.25], ["Ir", "2b", 0, 0, 0.5]], "relaxed_in": "r²SCAN", "before_relaxation": {"source": "a calculated one from the Alexandria database", "space_group": "I4/mmm", "cell": {"a": 3.614, "c": 7.272}, "sites": [["Ni", "2a", 0, 0, 0], ["Ni", "4d", 0, 0.5, 0.25], ["Ir", "2b", 0, 0, 0.5]]}}, "notes_on_the_results": {"notes": ["Another structure of this formula, one from Alexandria in space group Pnma, lies 9 meV per atom below the crystal. That structure has a formation energy of 0.004 eV per atom and 11.7 Å³ per atom, and is listed with 16 atoms in its primitive cell. On its own mesh of k-points, that structure's gap is zero in r²SCAN."]}, "run_times": {"relaxation_and_ground_state": ["The learned potential PET-OMat, first guess at the structure, which DFT may not use (4 atoms): 9 s on 4 vCPUs (AMD EPYC).", "r²SCAN single point, 10 runs: from 6 s (4 atoms, 200 k-points, spin-polarised) to 29 s (8 atoms, 512 k-points, spin-polarised, light settings) on 4 vCPUs (AMD EPYC), summing to 2.8 min.", "r²SCAN single point, 3 runs (spin-polarised, light settings): from 7 s (8 atoms, 512 k-points) to 32 s (16 atoms, 256 k-points) on 16 vCPUs (AMD EPYC), summing to 49 s.", "r²SCAN relaxation, 2 runs (4 atoms, 864 k-points, 5 steps): 10 s and 13 s (spin-polarised) on 4 vCPUs (AMD EPYC).", "r²SCAN relaxation, 3 runs (4 atoms, 4,800 k-points): from 8 s (4 steps) to 23 s (spin-polarised, 5 steps) on 16 vCPUs (AMD EPYC), summing to 48 s.", "r²SCAN single point, 4 runs (4 atoms, 972 k-points, spin-polarised, light settings): 18 s to 1.8 min each on 4 vCPUs (AMD EPYC), summing to 3.0 min.", "r²SCAN relaxation (4 atoms, 864 k-points, spin-polarised, 7 steps): 4.4 min on 4 vCPUs (AMD EPYC).", "r²SCAN relaxation, 2 runs (8 atoms, 432 k-points, spin-polarised, 7 steps): 75 to 80 s each on 16 vCPUs (AMD EPYC).", "r²SCAN single point with band energies (4 atoms, 4,800 k-points, bands at 392 k-points, spin-polarised): 14 s on 16 vCPUs (AMD EPYC).", "r²SCAN single point with density of states (4 atoms, 3,456 k-points, spin-polarised): 11 s on 16 vCPUs (AMD EPYC).", "r²SCAN+SOC single point with density of states (4 atoms, 3,456 k-points): 1.8 min on 16 vCPUs (AMD EPYC).", "Together these used 2.4 vCPU-hours."]}}